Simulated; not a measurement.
{"formula": "AlCrSbO6", "space_group": "P4_2nm", "property": "lattice thermal conductivity", "of": {"temperature_K": 300}, "method": {"name": "the phonons' Boltzmann equation with three-phonon, four-phonon and isotope scattering but none by spins, and wave-like tunnelling between branches, on forces from r²SCAN+U", "program": "The DFT code, phono3py 4.13 and FourPhonon 1.3, with our own scripts for the force constants", "known_error": "In our test of r²SCAN near 300 K on 44 crystals that are bonded in three dimensions, it lay typically 13% above single crystals' measured values and 50% above polycrystals', and one in ten was off by a factor of 2. None of those was a metal or a magnet, or held hydrogen."}, "notes": ["The conductivity is a mean over directions, for the perfect lattice as it is at 0 K, whether or not that survives to this temperature.", "The force constants were fitted to the forces in 40 randomly displaced supercells, with Born charges found by perturbation theory with PBEsol+U, on the crystal as relaxed in that, with a U of 2.8 eV on Cr.", "The forces are those of the antiferromagnetic state that was calculated, at 0 K. Heat that the spins carry is left out, and so is their scattering of phonons. That scattering would lower the lattice's part, above all where the spins are disordered. In our test at 300 K, MnF₂, MnO and MnTe, and NiO and Fe₂O₃ with a U, came out at 0.7 to 1.4 times their measured conductivities, but Cr₂O₃ at 3.4 times.", "The strongest bonds set the cubic forces' share, which says little of a loosely held atom.", "The carriers' medians are weighted by the heat that each mode carries, and that of the free path needn't be the product of the other two. These medians follow whichever modes still carry the heat, so more scattering can raise them.", "Branches are counted from the lowest at each wavevector.", "The phonons' mesh has 405 wavevectors, and a listed mode's share of the heat is that of all its equivalent wavevectors together. The modes nearest Γ also stand for the longer waves that the mesh misses, so their shares, and those of the lowest frequencies, depend on the mesh.", "Tunnelling between branches is in the conductivity, and is left out of the shares of the heat and of the medians.", "The crystal is taken as perfectly ordered, and any mixing of its elements on one kind of site, as in a solid solution, would usually lower the conductivity, and greatly if their masses differ widely.", "The heat capacity and the diffusivity too are the vibrations' alone.", "Wavevectors q are in the reciprocal axes of the conventional cell.", "The values leave out spin–orbit coupling.", "The remaining notes are on the crystal's structure and ground state.", "r²SCAN+U can choose the wrong magnetic order, or give one to a crystal that really has none."], "structure": {"cell": {"a": 4.482, "c": 8.913}, "sites": [["Al", "2a", 0, 0, 0], ["Cr", "2a", 0, 0, 0.3313], ["Sb", "2a", 0, 0, 0.6642], ["O", "4c", 0.1893, 0.1893, 0.1632], ["O", "4c", 0.1998, 0.1998, 0.8365], ["O", "4c", 0.2001, 0.2001, 0.494]], "relaxed_in": "r²SCAN+U (U = 1 eV on Cr)", "starting_structure": "a calculated one from the Alexandria database"}, "values": {"conductivity_W_per_m_K": 18, "conductivity_by_axis_W_per_m_K": {"a": 18, "b": 18, "c": 18}, "isotopically_pure_conductivity_W_per_m_K": 18, "conductivity_in_100_nm_grains_W_per_m_K": 11, "conductivity_by_axis_within_one_100_nm_grain_W_per_m_K": {"a": 11, "b": 11, "c": 9.8}, "frequency_below_which_heat_is_carried_in_100_nm_grains_cm-1": {"50%": 130, "90%": 340}, "percent_of_heat_by_the_lowest_three_branches_in_100_nm_grains": 58, "lattice_thermal_diffusivity_mm2_per_s": 6.4, "isochoric_heat_capacity_MJ_per_m3_K": 2.88, "heat_carriers": {"median_free_path_nm": 62, "median_speed_km_per_s": 4.2, "median_lifetime_ps": 12, "percent_of_heat_capacity_that_carries_half_the_heat": 0.94}, "frequency_below_which_heat_is_carried_cm-1": {"50%": 97, "90%": 264}, "percent_of_heat_by_frequency_cm-1": {"0 to 50": 8, "50 to 100": 44, "100 to 150": 24, "150 to 200": 10, "200 to 250": 3, "250 to 300": 3, "300 to 350": 3, "350 to 400": 2, "over 400": 3}, "percent_of_heat_by_branch": {"1": 32, "2": 18, "3": 23, "4": 3, "5": 7, "6": 2, "7 to 54": 14}, "modes_that_carry_the_most_heat": [{"branch": 3, "at": "q = (0, 0, 1/5)", "equivalent_wavevectors": 2, "frequency_cm-1": 69, "speed_km_per_s": 9.1, "lifetime_ps": 73, "percent_of_heat": 6.3}, {"branch": 3, "at": "q = (1/9, 0, 0)", "equivalent_wavevectors": 4, "frequency_cm-1": 63, "speed_km_per_s": 7.4, "lifetime_ps": 37, "percent_of_heat": 5.0}, {"branch": 1, "at": "q = (1/9, 0, 1/5)", "equivalent_wavevectors": 8, "frequency_cm-1": 51, "speed_km_per_s": 4.5, "lifetime_ps": 52, "percent_of_heat": 4.2}, {"branch": 3, "at": "q = (1/9, 0, 1/5)", "equivalent_wavevectors": 8, "frequency_cm-1": 90, "speed_km_per_s": 7.7, "lifetime_ps": 17, "percent_of_heat": 4.1}, {"branch": 1, "at": "q = (1/9, 0, 0)", "equivalent_wavevectors": 4, "frequency_cm-1": 37, "speed_km_per_s": 4.4, "lifetime_ps": 64, "percent_of_heat": 3.1}, {"branch": 1, "at": "q = (1/9, 1/9, 0)", "equivalent_wavevectors": 4, "frequency_cm-1": 39, "speed_km_per_s": 3.2, "lifetime_ps": 120, "percent_of_heat": 2.6}, {"branch": 1, "at": "q = (2/9, 1/9, 1/5)", "equivalent_wavevectors": 16, "frequency_cm-1": 80, "speed_km_per_s": 4.8, "lifetime_ps": 18, "percent_of_heat": 2.5}, {"branch": 2, "at": "q = (1/9, 0, 0)", "equivalent_wavevectors": 4, "frequency_cm-1": 53, "speed_km_per_s": 6.2, "lifetime_ps": 24, "percent_of_heat": 2.3}], "heat_capacity_weighted_anharmonic_linewidth_percent_of_frequency": 0.94, "cubic_forces_at_classical_thermal_displacements_percent_of_harmonic": 12, "four_phonon_percent_of_heat_carrying_phonons_scattering": 2, "tunnelling_percent_of_conductivity": 3}, "ground_state": {"method": "r²SCAN+U", "program": "dft", "energy_above_hull_meV_per_atom": 21, "magnetic_order": "antiferromagnetic"}, "notes_on_the_results": {"notes": ["The conductivity would be 2% higher without four-phonon scattering, and unchanged in the relaxation-time approximation.", "Our own correction for the longest sound waves, which phono3py's mesh samples poorly, gives 15% of the conductivity.", "The grains' walls are taken to scatter every phonon. The conductivity in grains includes 0.47 W/(m K) of tunnelling, which was calculated again with the walls' scattering added to the modes' widths. The values by axis within one grain include tunnelling.", "By the fitted force constants, the lowest optical mode at Γ is 131 cm⁻¹, moving the atoms mostly perpendicular to c, with 76% of its kinetic energy on Sb and 10% on Cr; and the lowest mode of the waves that double the cell, at Z, is 70 cm⁻¹, moving the atoms mostly perpendicular to c, with 50% of its kinetic energy on Sb, 26% on O and 16% on Cr. A mode can be low because its atoms are heavy, so these shares needn't show which atom is held most loosely.", "A separate calculation of its harmonic spectrum, by frozen waves, found no imaginary mode at its own wavevectors.", "The remaining notes are on the crystal's structure and ground state.", "In our tests on oxides of tetravalent or pentavalent Cr, so narrow a gap in r²SCAN with a U was typically a quarter of HSE06's. So it may be several times too narrow, though the only one that we could set against measurement was too wide."]}, "run_times": {"this_property": ["Drawing of randomly displaced supercells: 3 s on 4 vCPUs (AMD EPYC).", "r²SCAN+U single point, 44 runs (spin-polarised): from 43 s (108 atoms, 6 k-points) to 5.7 min (180 atoms, 12 k-points) on 16 vCPUs (AMD EPYC), summing to 88 min.", "PBEsol+U single point, 2 runs (36 atoms, 32 k-points, spin-polarised): 24 to 28 s each on 4 vCPUs (AMD EPYC).", "PBEsol+U single point, 2 runs (36 atoms, spin-polarised): 20 s (147 k-points) and 26 s (6×6×6 k-mesh) on 16 vCPUs (AMD EPYC).", "PBEsol+U search for the lowest filling of the orbitals (36 atoms, 9 k-points, spin-polarised, light settings): 77 s on 4 vCPUs (AMD EPYC).", "PBEsol+U relaxation (36 atoms, 75 k-points, spin-polarised, 6 steps): 21 s on 16 vCPUs (AMD EPYC).", "PBEsol+U single point with band energies, 2 runs (36 atoms, 147 k-points, spin-polarised): 24 s (bands at 14 k-points) and 32 s (bands at 39 k-points) on 16 vCPUs (AMD EPYC).", "PBEsol+U DFPT permittivity and Born charges with their ground state (36 atoms, 147 k-points, further k-points of its own for the field's response, spin-polarised): 1.7 min on 16 vCPUs (AMD EPYC).", "phono3py and FourPhonon, phonon Boltzmann transport with three-phonon scattering and randomly sampled four-phonon processes, after a fit of force constants to given forces (18 atoms, 405 three-phonon q-points): 2.5 min on 16 vCPUs (Intel Xeon).", "Together these used 25 vCPU-hours."]}}